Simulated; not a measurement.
{"material": "amorphous Si₀.₇Ta₀.₃O₂.₁₅ on GaN", "family": "amorphous insulators on GaN and silicon carbide", "design": {"channel": "GaN", "host": "Si", "guest": "Ta", "share": 0.3, "nitrogen": 0}, "what": "one periodic stack of amorphous Si₀.₇Ta₀.₃O₂.₁₅ and GaN(0001), with two interfaces", "formula": "Ga120Ta12H18N120O95Si28", "method": "Quenched from the melt with the learned potential PET-MAD, and partly relaxed in r²SCAN with the channel's inner planes held. The barriers use this stack's line-up, HSE06 edges for the channel, and dielectric-dependent PBE0 edges for the vibrating glass. The channel is two mirrored halves, whose backs are capped with hydrogen and face each other across a gap.", "check_against_measurements": {"summary": "Barriers for holes were compared with 18 photoemission values from three groups, mostly of simple oxides on GaN. A change of insulator within one group's values was 0.63 eV off, against 1.03 eV for predicting no change, but among the metal oxides alone it was hardly better than predicting no change. Barriers for electrons failed the same check (1.6 eV off, no better than no change), and oxynitrides, the interface's own dipole and the other properties are unchecked.", "properties": {"barrier for holes": {"bar": "missed, with an error in a change of 0.63 eV, where 0.5 was allowed and predicting no change gives 1.03", "least_change_taken_as_resolved": "0.65 eV"}}, "failed": {"barrier for electrons": "an error in a change of 1.63 eV, against a bar of 0.50 and 1.60 for predicting no change"}}, "known_limit": "Against 12 measured cases on GaN and SiC, ten of this method's conduction edges were within about 0.8 eV, as often high as low. MgO's was about 3 eV too low, and that of an oxide of Al and Ti 1.5 eV too high. So a change in the barrier for electrons between insulators was no better than predicting none.", "caveats": ["By our own rule, a cell is partly crystallised if its cations' strongest Bragg peak is over half a perfect crystal's. Glassy ones have 0.15 to 0.4 of it, and some lie between.", "The hybrid's gaps of these glasses can miss those of real films by about 2 eV either way. Silica's is 9.9 eV against a measured 8.9 (Afanas'ev and Stesmans, 2000), and MgO's barriers on GaN are 2.3 eV for holes and 0.1 for electrons, against a measured 1.2 and 2.8 (Supardan and colleagues, 2019)."], "against_photoemission": "This very pair wasn't compared. In the check's SiO₂ on GaN, the barrier for holes is within 0.1 eV of the median of 2 series of measurements (whose values span 1.2 eV). This design may miss by another amount.", "quench_ps": 13.8, "partly_crystallised": false, "strongest_bragg_peak_of_the_cations": 0.225, "barriers_ev": {"electrons": 2.946, "holes": 1.933}, "r2scan_gap_at_one_k_point_ev": 2.399, "largest_force_left_ev_angstrom": 0.051, "structure_from_learned_potential": {"lattice_angstrom": [[9.567, 5.524, 0.0], [-9.567, 5.524, 0.0], [0.0, 0.0, 49.052]], "sites_fractional": [["Ga", 0.9989, 0.4997, 0.5726], ["Ga", 0.1605, 0.8312, 0.5696], ["Ga", 0.0006, 0.0054, 0.5703], ["Ga", 0.1668, 0.3341, 0.5726], ["Ga", 0.3305, 0.6666, 0.5722], ["Ga", 0.3314, 0.1691, 0.5725], ["Ga", 0.4961, 0.5075, 0.574], ["Ga", 0.6768, 0.8293, 0.5683], ["Ga", 0.4989, 0.9977, 0.5718], ["Ga", 0.6646, 0.3359, 0.5714], ["Ga", 0.8296, 0.6615, 0.5719], ["Ga", 0.8235, 0.1529, 0.5753], ["N", 0.1647, 0.6667, 0.5587], ["N", 0.3317, 0.0006, 0.559], ["N", 0.1686, 0.1693, 0.5584], ["N", 0.3287, 0.4999, 0.5587], ["N", 0.505, 0.8332, 0.5598], ["N", 0.4959, 0.337, 0.5606], ["N", 0.6649, 0.6579, 0.5574], ["N", 0.8363, 0.0039, 0.5569], ["N", 0.6651, 0.1664, 0.5604], ["N", 0.8333, 0.4989, 0.5581], ["N", 0.9945, 0.8331, 0.5587], ["N", 0.9931, 0.3262, 0.5617], ["Ga", 0.1664, 0.666, 0.5189], ["Ga", 0.3334, 0.0008, 0.519], ["Ga", 0.1674, 0.1675, 0.5189], ["Ga", 0.3331, 0.4997, 0.5193], ["Ga", 0.5002, 0.8332, 0.5193], ["Ga", 0.4993, 0.3345, 0.5199], ["Ga", 0.6663, 0.6643, 0.5184], ["Ga", 0.8343, 0.0018, 0.5181], ["Ga", 0.6674, 0.1669, 0.5198], ["Ga", 0.8338, 0.5003, 0.5189], ["Ga", 0.9984, 0.8331, 0.5188], ["Ga", 0.9986, 0.3316, 0.5204], ["N", 0.0, 0.5, 0.506], ["N", 0.1667, 0.8333, 0.506], ["N", 0.0, 0.0, 0.506], ["N", 0.1667, 0.3333, 0.506], ["N", 0.3333, 0.6667, 0.506], ["N", 0.3333, 0.1667, 0.506], ["N", 0.5, 0.5, 0.506], ["N", 0.6667, 0.8333, 0.506], ["N", 0.5, 0.0, 0.506], ["N", 0.6667, 0.3333, 0.506], ["N", 0.8333, 0.6667, 0.506], ["N", 0.8333, 0.1667, 0.506], ["Ga", 0.0, 0.5, 0.4661], ["Ga", 0.1667, 0.8333, 0.4661], ["Ga", 0.0, 0.0, 0.4661], ["Ga", 0.1667, 0.3333, 0.4661], ["Ga", 0.3333, 0.6667, 0.4661], ["Ga", 0.3333, 0.1667, 0.4661], ["Ga", 0.5, 0.5, 0.4661], ["Ga", 0.6667, 0.8333, 0.4661], ["Ga", 0.5, 0.0, 0.4661], ["Ga", 0.6667, 0.3333, 0.4661], ["Ga", 0.8333, 0.6667, 0.4661], ["Ga", 0.8333, 0.1667, 0.4661], ["N", 0.1667, 0.6667, 0.4531], ["N", 0.3333, 1.0, 0.4531], ["N", 0.1667, 0.1667, 0.4531], ["N", 0.3333, 0.5, 0.4531], ["N", 0.5, 0.8333, 0.4531], ["N", 0.5, 0.3333, 0.4531], ["N", 0.6667, 0.6667, 0.4531], ["N", 0.8333, 1.0, 0.4531], ["N", 0.6667, 0.1667, 0.4531], ["N", 0.8333, 0.5, 0.4531], ["N", 0.0, 0.8333, 0.4531], ["N", 1.0, 0.3333, 0.4531], ["Ga", 0.1667, 0.6667, 0.4132], ["Ga", 0.3333, 1.0, 0.4132], ["Ga", 0.1667, 0.1667, 0.4132], ["Ga", 0.3333, 0.5, 0.4132], ["Ga", 0.5, 0.8333, 0.4132], ["Ga", 0.5, 0.3333, 0.4132], ["Ga", 0.6667, 0.6667, 0.4132], ["Ga", 0.8333, 1.0, 0.4132], ["Ga", 0.6667, 0.1667, 0.4132], ["Ga", 0.8333, 0.5, 0.4132], ["Ga", 0.0, 0.8333, 0.4132], ["Ga", 1.0, 0.3333, 0.4132], ["N", 0.0, 0.5, 0.4001], ["N", 0.1667, 0.8333, 0.4001], ["N", 0.0, 0.0, 0.4001], ["N", 0.1667, 0.3333, 0.4001], ["N", 0.3333, 0.6667, 0.4001], ["N", 0.3333, 0.1667, 0.4001], ["N", 0.5, 0.5, 0.4001], ["N", 0.6667, 0.8333, 0.4001], ["N", 0.5, 0.0, 0.4001], ["N", 0.6667, 0.3333, 0.4001], ["N", 0.8333, 0.6667, 0.4001], ["N", 0.8333, 0.1667, 0.4001], ["Ga", 0.0, 0.5, 0.3602], ["Ga", 0.1667, 0.8333, 0.3602], ["Ga", 0.0, 0.0, 0.3602], ["Ga", 0.1667, 0.3333, 0.3602], ["Ga", 0.3333, 0.6667, 0.3602], ["Ga", 0.3333, 0.1667, 0.3602], ["Ga", 0.5, 0.5, 0.3602], ["Ga", 0.6667, 0.8333, 0.3602], ["Ga", 0.5, 0.0, 0.3602], ["Ga", 0.6667, 0.3333, 0.3602], ["Ga", 0.8333, 0.6667, 0.3602], ["Ga", 0.8333, 0.1667, 0.3602], ["N", 0.1667, 0.6667, 0.3472], ["N", 0.3333, 1.0, 0.3472], ["N", 0.1667, 0.1667, 0.3472], ["N", 0.3333, 0.5, 0.3472], ["N", 0.5, 0.8333, 0.3472], ["N", 0.5, 0.3333, 0.3472], ["N", 0.6667, 0.6667, 0.3472], ["N", 0.8333, 1.0, 0.3472], ["N", 0.6667, 0.1667, 0.3472], ["N", 0.8333, 0.5, 0.3472], ["N", 0.0, 0.8333, 0.3472], ["N", 1.0, 0.3333, 0.3472], ["H", 0.3333, 1.0, 0.3264], ["H", 0.1667, 0.1667, 0.3264], ["H", 0.3333, 0.5, 0.3264], ["H", 0.5, 0.8333, 0.3264], ["H", 0.6667, 0.6667, 0.3264], ["H", 0.6667, 0.1667, 0.3264], ["H", 0.8333, 0.5, 0.3264], ["H", 0.0, 0.8333, 0.3264], ["H", 1.0, 0.3333, 0.3264], ["Ga", 0.0006, 0.5041, 0.0008], ["Ga", 0.1742, 0.8325, 0.0006], ["Ga", 0.0009, 0.0011, 0.0014], ["Ga", 0.1671, 0.3334, 0.0011], ["Ga", 0.3216, 0.6561, 0.9971], ["Ga", 0.3365, 0.1662, 0.9988], ["Ga", 0.4978, 0.497, 0.9998], ["Ga", 0.6634, 0.8326, 0.0054], ["Ga", 0.4997, 0.0045, 0.9983], ["Ga", 0.6688, 0.3332, 0.0014], ["Ga", 0.8351, 0.6686, 0.0008], ["Ga", 0.8349, 0.174, 0.0018], ["N", 0.1667, 0.6646, 0.0143], ["N", 0.3354, 0.0012, 0.0137], ["N", 0.1679, 0.165, 0.0128], ["N", 0.3348, 0.4999, 0.0136], ["N", 0.4933, 0.8301, 0.0102], ["N", 0.5015, 0.3328, 0.0131], ["N", 0.6658, 0.667, 0.0133], ["N", 0.832, 0.0012, 0.0132], ["N", 0.6666, 0.1648, 0.0142], ["N", 0.8328, 0.5034, 0.0139], ["N", 0.0055, 0.8361, 0.0126], ["N", 0.0015, 0.3372, 0.0142], ["Ga", 0.1669, 0.6661, 0.0532], ["Ga", 0.3338, 0.0006, 0.0528], ["Ga", 0.1681, 0.167, 0.0527], ["Ga", 0.3338, 0.5006, 0.0527], ["Ga", 0.4964, 0.8327, 0.0523], ["Ga", 0.4999, 0.3328, 0.0527], ["Ga", 0.6662, 0.6649, 0.0535], ["Ga", 0.8342, 0.0014, 0.0537], ["Ga", 0.6661, 0.1661, 0.0533], ["Ga", 0.8336, 0.5002, 0.0532], ["Ga", 0.0017, 0.8336, 0.0528], ["Ga", 0.0009, 0.3347, 0.0533], ["N", 0.0, 0.5, 0.066], ["N", 0.1667, 0.8333, 0.066], ["N", 0.0, 0.0, 0.066], ["N", 0.1667, 0.3333, 0.066], ["N", 0.3333, 0.6667, 0.066], ["N", 0.3333, 0.1667, 0.066], ["N", 0.5, 0.5, 0.066], ["N", 0.6667, 0.8333, 0.066], ["N", 0.5, 0.0, 0.066], ["N", 0.6667, 0.3333, 0.066], ["N", 0.8333, 0.6667, 0.066], ["N", 0.8333, 0.1667, 0.066], ["Ga", 0.0, 0.5, 0.1059], ["Ga", 0.1667, 0.8333, 0.1059], ["Ga", 0.0, 0.0, 0.1059], ["Ga", 0.1667, 0.3333, 0.1059], ["Ga", 0.3333, 0.6667, 0.1059], ["Ga", 0.3333, 0.1667, 0.1059], ["Ga", 0.5, 0.5, 0.1059], ["Ga", 0.6667, 0.8333, 0.1059], ["Ga", 0.5, 0.0, 0.1059], ["Ga", 0.6667, 0.3333, 0.1059], ["Ga", 0.8333, 0.6667, 0.1059], ["Ga", 0.8333, 0.1667, 0.1059], ["N", 0.1667, 0.6667, 0.1189], ["N", 0.3333, 1.0, 0.1189], ["N", 0.1667, 0.1667, 0.1189], ["N", 0.3333, 0.5, 0.1189], ["N", 0.5, 0.8333, 0.1189], ["N", 0.5, 0.3333, 0.1189], ["N", 0.6667, 0.6667, 0.1189], ["N", 0.8333, 1.0, 0.1189], ["N", 0.6667, 0.1667, 0.1189], ["N", 0.8333, 0.5, 0.1189], ["N", 0.0, 0.8333, 0.1189], ["N", 1.0, 0.3333, 0.1189], ["Ga", 0.1667, 0.6667, 0.1588], ["Ga", 0.3333, 1.0, 0.1588], ["Ga", 0.1667, 0.1667, 0.1588], ["Ga", 0.3333, 0.5, 0.1588], ["Ga", 0.5, 0.8333, 0.1588], ["Ga", 0.5, 0.3333, 0.1588], ["Ga", 0.6667, 0.6667, 0.1588], ["Ga", 0.8333, 1.0, 0.1588], ["Ga", 0.6667, 0.1667, 0.1588], ["Ga", 0.8333, 0.5, 0.1588], ["Ga", 0.0, 0.8333, 0.1588], ["Ga", 1.0, 0.3333, 0.1588], ["N", 0.0, 0.5, 0.1719], ["N", 0.1667, 0.8333, 0.1719], ["N", 0.0, 0.0, 0.1719], ["N", 0.1667, 0.3333, 0.1719], ["N", 0.3333, 0.6667, 0.1719], ["N", 0.3333, 0.1667, 0.1719], ["N", 0.5, 0.5, 0.1719], ["N", 0.6667, 0.8333, 0.1719], ["N", 0.5, 0.0, 0.1719], ["N", 0.6667, 0.3333, 0.1719], ["N", 0.8333, 0.6667, 0.1719], ["N", 0.8333, 0.1667, 0.1719], ["Ga", 0.0, 0.5, 0.2118], ["Ga", 0.1667, 0.8333, 0.2118], ["Ga", 0.0, 0.0, 0.2118], ["Ga", 0.1667, 0.3333, 0.2118], ["Ga", 0.3333, 0.6667, 0.2118], ["Ga", 0.3333, 0.1667, 0.2118], ["Ga", 0.5, 0.5, 0.2118], ["Ga", 0.6667, 0.8333, 0.2118], ["Ga", 0.5, 0.0, 0.2118], ["Ga", 0.6667, 0.3333, 0.2118], ["Ga", 0.8333, 0.6667, 0.2118], ["Ga", 0.8333, 0.1667, 0.2118], ["N", 0.1667, 0.6667, 0.2248], ["N", 0.3333, 1.0, 0.2248], ["N", 0.1667, 0.1667, 0.2248], ["N", 0.3333, 0.5, 0.2248], ["N", 0.5, 0.8333, 0.2248], ["N", 0.5, 0.3333, 0.2248], ["N", 0.6667, 0.6667, 0.2248], ["N", 0.8333, 1.0, 0.2248], ["N", 0.6667, 0.1667, 0.2248], ["N", 0.8333, 0.5, 0.2248], ["N", 0.0, 0.8333, 0.2248], ["N", 1.0, 0.3333, 0.2248], ["H", 0.3333, 1.0, 0.2456], ["H", 0.1667, 0.1667, 0.2456], ["H", 0.3333, 0.5, 0.2456], ["H", 0.5, 0.8333, 0.2456], ["H", 0.6667, 0.6667, 0.2456], ["H", 0.6667, 0.1667, 0.2456], ["H", 0.8333, 0.5, 0.2456], ["H", 0.0, 0.8333, 0.2456], ["H", 1.0, 0.3333, 0.2456], ["O", 0.2876, 0.2705, 0.665], ["O", 0.9966, 0.3085, 0.7122], ["O", 0.2891, 0.1825, 0.7871], ["O", 0.5569, 0.6917, 0.9312], ["Si", 0.9212, 0.8322, 0.9452], ["Si", 0.142, 0.6476, 0.8236], ["Si", 0.8854, 0.077, 0.9467], ["O", 0.9397, 0.9879, 0.8438], ["O", 0.0042, 0.6232, 0.8075], ["Ta", 0.1451, 0.1952, 0.638], ["Si", 0.8113, 0.9281, 0.8218], ["O", 0.7579, 0.0692, 0.6851], ["Si", 0.3898, 0.3261, 0.6918], ["Si", 0.6763, 0.9671, 0.7769], ["Si", 0.0487, 0.903, 0.7323], ["O", 0.4458, 0.662, 0.8288], ["O", 0.4044, 0.7908, 0.8737], ["Ta", 0.0639, 0.3159, 0.8341], ["O", 0.04, 0.2877, 0.8739], ["O", 0.8116, 0.2922, 0.6441], ["Si", 0.6207, 0.3715, 0.9056], ["O", 0.4847, 0.977, 0.7102], ["O", 0.1143, 0.0043, 0.6522], ["Si", 0.8508, 0.6017, 0.7385], ["Si", 0.7408, 0.2089, 0.8125], ["Ta", 0.6191, 0.9402, 0.7088], ["O", 0.8725, 0.1947, 0.9642], ["O", 0.6764, 0.3718, 0.6081], ["O", 0.5445, 0.2285, 0.9229], ["O", 0.6625, 0.8738, 0.891], ["O", 0.4071, 0.4744, 0.7008], ["O", 0.1418, 0.9389, 0.8758], ["O", 0.6286, 0.1832, 0.8354], ["Si", 0.444, 0.1084, 0.9439], ["O", 0.8373, 0.7022, 0.9647], ["O", 0.6003, 0.3269, 0.8739], ["O", 0.7695, 0.0687, 0.6102], ["O", 0.1127, 0.5058, 0.8398], ["O", 0.2769, 0.5933, 0.9621], ["O", 0.1403, 0.5096, 0.751], ["Ta", 0.8291, 0.4574, 0.6308], ["Si", 0.201, 0.4368, 0.7702], ["O", 0.5366, 0.822, 0.7849], ["O", 0.6758, 0.9244, 0.8372], ["Ta", 0.5546, 0.7746, 0.8592], ["Si", 0.7297, 0.9214, 0.6242], ["O", 0.0126, 0.2136, 0.6565], ["Si", 0.2593, 0.1567, 0.8195], ["O", 0.3508, 0.1528, 0.9623], ["O", 0.0729, 0.8706, 0.9366], ["O", 0.6453, 0.6577, 0.8603], ["O", 0.5341, 0.3356, 0.6834], ["O", 0.1814, 0.7429, 0.9093], ["Si", 0.9847, 0.2691, 0.9042], ["O", 0.831, 0.2467, 0.9108], ["O", 0.1893, 0.2452, 0.8321], ["O", 0.8105, 0.3617, 0.7995], ["O", 0.9932, 0.7568, 0.656], ["O", 0.3371, 0.2218, 0.7184], ["Ta", 0.3118, 0.9896, 0.6253], ["Ta", 0.0832, 0.5053, 0.7133], ["Si", 0.0406, 0.9159, 0.85], ["O", 0.7246, 0.9532, 0.9426], ["O", 0.5056, 0.4837, 0.9636], ["O", 0.3885, 0.5899, 0.6556], ["O", 0.3204, 0.1544, 0.6123], ["O", 0.0713, 0.41, 0.9244], ["O", 0.8081, 0.5512, 0.7696], ["O", 0.3368, 0.9802, 0.9231], ["O", 0.1803, 0.9585, 0.753], ["O", 0.7211, 0.515, 0.7179], ["O", 0.3235, 0.6673, 0.609], ["O", 0.1851, 0.7651, 0.8471], ["Si", 0.4865, 0.523, 0.9332], ["O", 0.8203, 0.9908, 0.7916], ["O", 0.5033, 0.573, 0.6088], ["Si", 0.4442, 0.6584, 0.6258], ["O", 0.1031, 0.3657, 0.7966], ["O", 0.1502, 0.8562, 0.6079], ["O", 0.7671, 0.8348, 0.6014], ["O", 0.0292, 0.0273, 0.6086], ["O", 0.9806, 0.5897, 0.7262], ["Si", 0.8418, 0.5192, 0.7999], ["O", 0.3602, 0.5489, 0.7797], ["Ta", 0.8859, 0.2676, 0.6783], ["O", 0.7847, 0.4601, 0.916], ["Ta", 0.2252, 0.1564, 0.7498], ["O", 0.5207, 0.0455, 0.9623], ["O", 0.3253, 0.4582, 0.9236], ["O", 0.4284, 0.0469, 0.8701], ["Ta", 0.9375, 0.8438, 0.6279], ["O", 0.2033, 0.3132, 0.7532], ["O", 0.767, 0.7682, 0.8145], ["Si", 0.6883, 0.8307, 0.92], ["O", 0.7118, 0.3249, 0.9657], ["O", 0.6645, 0.0985, 0.7881], ["O", 0.1854, 0.319, 0.6096], ["O", 0.871, 0.2019, 0.8273], ["O", 0.5435, 0.7514, 0.6969], ["O", 0.9508, 0.984, 0.9627], ["Si", 0.209, 0.4505, 0.9448], ["O", 0.1593, 0.3172, 0.9646], ["Si", 0.7636, 0.6674, 0.839], ["Ta", 0.2759, 0.8669, 0.8785], ["O", 0.0428, 0.0487, 0.7329], ["O", 0.7526, 0.3086, 0.697], ["O", 0.6955, 0.9679, 0.7445], ["O", 0.2269, 0.8121, 0.9664], ["O", 0.011, 0.4738, 0.6762], ["O", 0.4611, 0.9939, 0.6092], ["O", 0.9875, 0.5107, 0.9636], ["O", 0.7425, 0.5282, 0.8237], ["O", 0.901, 0.7676, 0.7388], ["O", 0.2688, 0.7031, 0.8019], ["Si", 0.2004, 0.8398, 0.9357], ["O", 0.5565, 0.4708, 0.9109], ["O", 0.1517, 0.9903, 0.8247], ["O", 0.8261, 0.9, 0.648], ["O", 0.8301, 0.82, 0.919], ["O", 0.4065, 0.2138, 0.8351], ["O", 0.9222, 0.7499, 0.8515], ["Si", 0.5149, 0.1937, 0.854], ["O", 0.5676, 0.8226, 0.6319], ["O", 0.8558, 0.6644, 0.6102], ["O", 0.9817, 0.1362, 0.9198], ["O", 0.2806, 0.918, 0.6618], ["O", 0.7739, 0.5086, 0.664], ["O", 0.1043, 0.8824, 0.703], ["Si", 0.6982, 0.4171, 0.6911], ["Si", 0.125, 0.8853, 0.6714], ["Si", 0.4033, 0.6086, 0.6883], ["O", 0.2707, 0.6124, 0.7012], ["Ta", 0.852, 0.3761, 0.9408], ["Si", 0.406, 0.686, 0.7983], ["O", 0.9892, 0.5122, 0.6095]]}, "structure_after_r2scan": {"lattice_angstrom": [[9.567, 5.524, 0.0], [-9.567, 5.524, 0.0], [0.0, 0.0, 49.052]], "sites_fractional": [["Ga", 0.0004, 0.5002, 0.5729], ["Ga", 0.1627, 0.8322, 0.5697], ["Ga", 0.0018, 0.0054, 0.5699], ["Ga", 0.1681, 0.3347, 0.5723], ["Ga", 0.3319, 0.6664, 0.5722], ["Ga", 0.3333, 0.1698, 0.5726], ["Ga", 0.4983, 0.5077, 0.5737], ["Ga", 0.6776, 0.8297, 0.5684], ["Ga", 0.5004, 0.9985, 0.5719], ["Ga", 0.6686, 0.3385, 0.5721], ["Ga", 0.8319, 0.6624, 0.5717], ["Ga", 0.8245, 0.1532, 0.5749], ["N", 0.1664, 0.6673, 0.5588], ["N", 0.3334, 0.0016, 0.5588], ["N", 0.1702, 0.1697, 0.5584], ["N", 0.3305, 0.5002, 0.5585], ["N", 0.506, 0.8338, 0.5598], ["N", 0.4988, 0.3375, 0.5607], ["N", 0.6671, 0.6591, 0.5573], ["N", 0.8372, 0.0037, 0.5568], ["N", 0.6663, 0.1677, 0.5605], ["N", 0.8362, 0.5005, 0.558], ["N", 0.9968, 0.8342, 0.5585], ["N", 0.9944, 0.3268, 0.5615], ["Ga", 0.1664, 0.6661, 0.5191], ["Ga", 0.3336, 0.0009, 0.5191], ["Ga", 0.1677, 0.1676, 0.5189], ["Ga", 0.3332, 0.4998, 0.5193], ["Ga", 0.5003, 0.8333, 0.5194], ["Ga", 0.4998, 0.3346, 0.52], ["Ga", 0.6666, 0.6644, 0.5184], ["Ga", 0.8344, 0.0017, 0.5181], ["Ga", 0.6675, 0.1672, 0.5199], ["Ga", 0.8341, 0.5004, 0.519], ["Ga", 0.9988, 0.8331, 0.5188], ["Ga", 0.9987, 0.3318, 0.5204], ["N", 0.0, 0.5, 0.506], ["N", 0.1667, 0.8333, 0.506], ["N", 0.0, 0.0, 0.506], ["N", 0.1667, 0.3333, 0.506], ["N", 0.3333, 0.6667, 0.506], ["N", 0.3333, 0.1667, 0.506], ["N", 0.5, 0.5, 0.506], ["N", 0.6667, 0.8333, 0.506], ["N", 0.5, 0.0, 0.506], ["N", 0.6667, 0.3333, 0.506], ["N", 0.8333, 0.6667, 0.506], ["N", 0.8333, 0.1667, 0.506], ["Ga", 0.0, 0.5, 0.4661], ["Ga", 0.1667, 0.8333, 0.4661], ["Ga", 0.0, 0.0, 0.4661], ["Ga", 0.1667, 0.3333, 0.4661], ["Ga", 0.3333, 0.6667, 0.4661], ["Ga", 0.3333, 0.1667, 0.4661], ["Ga", 0.5, 0.5, 0.4661], ["Ga", 0.6667, 0.8333, 0.4661], ["Ga", 0.5, 0.0, 0.4661], ["Ga", 0.6667, 0.3333, 0.4661], ["Ga", 0.8333, 0.6667, 0.4661], ["Ga", 0.8333, 0.1667, 0.4661], ["N", 0.1667, 0.6667, 0.4531], ["N", 0.3333, 1.0, 0.4531], ["N", 0.1667, 0.1667, 0.4531], ["N", 0.3333, 0.5, 0.4531], ["N", 0.5, 0.8333, 0.4531], ["N", 0.5, 0.3333, 0.4531], ["N", 0.6667, 0.6667, 0.4531], ["N", 0.8333, 1.0, 0.4531], ["N", 0.6667, 0.1667, 0.4531], ["N", 0.8333, 0.5, 0.4531], ["N", 0.0, 0.8333, 0.4531], ["N", 1.0, 0.3333, 0.4531], ["Ga", 0.1667, 0.6667, 0.4132], ["Ga", 0.3333, 1.0, 0.4132], ["Ga", 0.1667, 0.1667, 0.4132], ["Ga", 0.3333, 0.5, 0.4132], ["Ga", 0.5, 0.8333, 0.4132], ["Ga", 0.5, 0.3333, 0.4132], ["Ga", 0.6667, 0.6667, 0.4132], ["Ga", 0.8333, 1.0, 0.4132], ["Ga", 0.6667, 0.1667, 0.4132], ["Ga", 0.8333, 0.5, 0.4132], ["Ga", 0.0, 0.8333, 0.4132], ["Ga", 1.0, 0.3333, 0.4132], ["N", 0.0, 0.5, 0.4001], ["N", 0.1667, 0.8333, 0.4001], ["N", 0.0, 0.0, 0.4001], ["N", 0.1667, 0.3333, 0.4001], ["N", 0.3333, 0.6667, 0.4001], ["N", 0.3333, 0.1667, 0.4001], ["N", 0.5, 0.5, 0.4001], ["N", 0.6667, 0.8333, 0.4001], ["N", 0.5, 0.0, 0.4001], ["N", 0.6667, 0.3333, 0.4001], ["N", 0.8333, 0.6667, 0.4001], ["N", 0.8333, 0.1667, 0.4001], ["Ga", 0.0, 0.5, 0.3602], ["Ga", 0.1667, 0.8333, 0.3602], ["Ga", 0.0, 0.0, 0.3602], ["Ga", 0.1667, 0.3333, 0.3602], ["Ga", 0.3333, 0.6667, 0.3602], ["Ga", 0.3333, 0.1667, 0.3602], ["Ga", 0.5, 0.5, 0.3602], ["Ga", 0.6667, 0.8333, 0.3602], ["Ga", 0.5, 0.0, 0.3602], ["Ga", 0.6667, 0.3333, 0.3602], ["Ga", 0.8333, 0.6667, 0.3602], ["Ga", 0.8333, 0.1667, 0.3602], ["N", 0.1667, 0.6667, 0.3472], ["N", 0.3333, 1.0, 0.3472], ["N", 0.1667, 0.1667, 0.3472], ["N", 0.3333, 0.5, 0.3472], ["N", 0.5, 0.8333, 0.3472], ["N", 0.5, 0.3333, 0.3472], ["N", 0.6667, 0.6667, 0.3472], ["N", 0.8333, 1.0, 0.3472], ["N", 0.6667, 0.1667, 0.3472], ["N", 0.8333, 0.5, 0.3472], ["N", 0.0, 0.8333, 0.3472], ["N", 1.0, 0.3333, 0.3472], ["H", 0.3333, 1.0, 0.3264], ["H", 0.1667, 0.1667, 0.3264], ["H", 0.3333, 0.5, 0.3264], ["H", 0.5, 0.8333, 0.3264], ["H", 0.6667, 0.6667, 0.3264], ["H", 0.6667, 0.1667, 0.3264], ["H", 0.8333, 0.5, 0.3264], ["H", 0.0, 0.8333, 0.3264], ["H", 1.0, 0.3333, 0.3264], ["Ga", 0.9994, 0.5023, 0.0003], ["Ga", 0.1723, 0.8315, 0.9995], ["Ga", 0.9979, 0.999, 0.0005], ["Ga", 0.1664, 0.3327, 0.0005], ["Ga", 0.3215, 0.6549, 0.9972], ["Ga", 0.3338, 0.1643, 0.999], ["Ga", 0.4969, 0.4929, 0.0006], ["Ga", 0.6613, 0.8297, 0.0047], ["Ga", 0.4984, 0.0045, 0.9978], ["Ga", 0.6676, 0.3316, 0.0013], ["Ga", 0.8349, 0.6677, 0.0001], ["Ga", 0.8344, 0.1717, 0.0011], ["N", 0.1656, 0.6643, 0.0137], ["N", 0.3333, 0.9986, 0.0135], ["N", 0.1649, 0.1634, 0.0124], ["N", 0.3343, 0.4987, 0.0135], ["N", 0.4926, 0.8297, 0.01], ["N", 0.5001, 0.3285, 0.0137], ["N", 0.6654, 0.6651, 0.0129], ["N", 0.8303, 0.999, 0.0129], ["N", 0.6665, 0.1632, 0.0138], ["N", 0.8324, 0.5024, 0.0135], ["N", 0.0041, 0.8358, 0.0123], ["N", 0.0004, 0.3355, 0.0138], ["Ga", 0.1665, 0.6663, 0.0528], ["Ga", 0.3333, 0.0, 0.0525], ["Ga", 0.1675, 0.1667, 0.0525], ["Ga", 0.3334, 0.5003, 0.0527], ["Ga", 0.4963, 0.8329, 0.0521], ["Ga", 0.4998, 0.332, 0.0529], ["Ga", 0.6664, 0.6649, 0.0533], ["Ga", 0.834, 0.0012, 0.0535], ["Ga", 0.6661, 0.1659, 0.053], ["Ga", 0.8335, 0.5002, 0.053], ["Ga", 0.0017, 0.8339, 0.0525], ["Ga", 0.0006, 0.3345, 0.053], ["N", 0.0, 0.5, 0.066], ["N", 0.1667, 0.8333, 0.066], ["N", 0.0, 0.0, 0.066], ["N", 0.1667, 0.3333, 0.066], ["N", 0.3333, 0.6667, 0.066], ["N", 0.3333, 0.1667, 0.066], ["N", 0.5, 0.5, 0.066], ["N", 0.6667, 0.8333, 0.066], ["N", 0.5, 0.0, 0.066], ["N", 0.6667, 0.3333, 0.066], ["N", 0.8333, 0.6667, 0.066], ["N", 0.8333, 0.1667, 0.066], ["Ga", 0.0, 0.5, 0.1059], ["Ga", 0.1667, 0.8333, 0.1059], ["Ga", 0.0, 0.0, 0.1059], ["Ga", 0.1667, 0.3333, 0.1059], ["Ga", 0.3333, 0.6667, 0.1059], ["Ga", 0.3333, 0.1667, 0.1059], ["Ga", 0.5, 0.5, 0.1059], ["Ga", 0.6667, 0.8333, 0.1059], ["Ga", 0.5, 0.0, 0.1059], ["Ga", 0.6667, 0.3333, 0.1059], ["Ga", 0.8333, 0.6667, 0.1059], ["Ga", 0.8333, 0.1667, 0.1059], ["N", 0.1667, 0.6667, 0.1189], ["N", 0.3333, 1.0, 0.1189], ["N", 0.1667, 0.1667, 0.1189], ["N", 0.3333, 0.5, 0.1189], ["N", 0.5, 0.8333, 0.1189], ["N", 0.5, 0.3333, 0.1189], ["N", 0.6667, 0.6667, 0.1189], ["N", 0.8333, 1.0, 0.1189], ["N", 0.6667, 0.1667, 0.1189], ["N", 0.8333, 0.5, 0.1189], ["N", 0.0, 0.8333, 0.1189], ["N", 1.0, 0.3333, 0.1189], ["Ga", 0.1667, 0.6667, 0.1588], ["Ga", 0.3333, 1.0, 0.1588], ["Ga", 0.1667, 0.1667, 0.1588], ["Ga", 0.3333, 0.5, 0.1588], ["Ga", 0.5, 0.8333, 0.1588], ["Ga", 0.5, 0.3333, 0.1588], ["Ga", 0.6667, 0.6667, 0.1588], ["Ga", 0.8333, 1.0, 0.1588], ["Ga", 0.6667, 0.1667, 0.1588], ["Ga", 0.8333, 0.5, 0.1588], ["Ga", 0.0, 0.8333, 0.1588], ["Ga", 1.0, 0.3333, 0.1588], ["N", 0.0, 0.5, 0.1719], ["N", 0.1667, 0.8333, 0.1719], ["N", 0.0, 0.0, 0.1719], ["N", 0.1667, 0.3333, 0.1719], ["N", 0.3333, 0.6667, 0.1719], ["N", 0.3333, 0.1667, 0.1719], ["N", 0.5, 0.5, 0.1719], ["N", 0.6667, 0.8333, 0.1719], ["N", 0.5, 0.0, 0.1719], ["N", 0.6667, 0.3333, 0.1719], ["N", 0.8333, 0.6667, 0.1719], ["N", 0.8333, 0.1667, 0.1719], ["Ga", 0.0, 0.5, 0.2118], ["Ga", 0.1667, 0.8333, 0.2118], ["Ga", 0.0, 0.0, 0.2118], ["Ga", 0.1667, 0.3333, 0.2118], ["Ga", 0.3333, 0.6667, 0.2118], ["Ga", 0.3333, 0.1667, 0.2118], ["Ga", 0.5, 0.5, 0.2118], ["Ga", 0.6667, 0.8333, 0.2118], ["Ga", 0.5, 0.0, 0.2118], ["Ga", 0.6667, 0.3333, 0.2118], ["Ga", 0.8333, 0.6667, 0.2118], ["Ga", 0.8333, 0.1667, 0.2118], ["N", 0.1667, 0.6667, 0.2248], ["N", 0.3333, 1.0, 0.2248], ["N", 0.1667, 0.1667, 0.2248], ["N", 0.3333, 0.5, 0.2248], ["N", 0.5, 0.8333, 0.2248], ["N", 0.5, 0.3333, 0.2248], ["N", 0.6667, 0.6667, 0.2248], ["N", 0.8333, 1.0, 0.2248], ["N", 0.6667, 0.1667, 0.2248], ["N", 0.8333, 0.5, 0.2248], ["N", 0.0, 0.8333, 0.2248], ["N", 1.0, 0.3333, 0.2248], ["H", 0.3333, 1.0, 0.2456], ["H", 0.1667, 0.1667, 0.2456], ["H", 0.3333, 0.5, 0.2456], ["H", 0.5, 0.8333, 0.2456], ["H", 0.6667, 0.6667, 0.2456], ["H", 0.6667, 0.1667, 0.2456], ["H", 0.8333, 0.5, 0.2456], ["H", 0.0, 0.8333, 0.2456], ["H", 1.0, 0.3333, 0.2456], ["O", 0.2751, 0.2693, 0.6656], ["O", 0.995, 0.3145, 0.7072], ["O", 0.285, 0.1898, 0.7848], ["O", 0.5687, 0.6924, 0.9429], ["Si", 0.9146, 0.8279, 0.9434], ["Si", 0.1398, 0.6506, 0.8223], ["Si", 0.8807, 0.0749, 0.9443], ["O", 0.9355, 0.9898, 0.8418], ["O", 0.0008, 0.611, 0.8052], ["Ta", 0.1405, 0.1936, 0.6373], ["Si", 0.8049, 0.9272, 0.8205], ["O", 0.7434, 0.0601, 0.6828], ["Si", 0.3781, 0.3234, 0.6921], ["Si", 0.6655, 0.9682, 0.7767], ["Si", 0.0275, 0.9065, 0.73], ["O", 0.4384, 0.6454, 0.8253], ["O", 0.3953, 0.7975, 0.8664], ["Ta", 0.0559, 0.3242, 0.8326], ["O", 0.0368, 0.289, 0.8722], ["O", 0.7978, 0.2783, 0.6418], ["Si", 0.6166, 0.3776, 0.9061], ["O", 0.4719, 0.9702, 0.7081], ["O", 0.118, 0.004, 0.6512], ["Si", 0.842, 0.6051, 0.7343], ["Si", 0.7288, 0.2145, 0.8112], ["Ta", 0.6089, 0.9379, 0.7084], ["O", 0.8683, 0.1893, 0.9633], ["O", 0.6922, 0.3836, 0.6083], ["O", 0.5341, 0.2359, 0.9237], ["O", 0.5968, 0.8, 0.8937], ["O", 0.3974, 0.4724, 0.7014], ["O", 0.1361, 0.9434, 0.8735], ["O", 0.6261, 0.2069, 0.8346], ["Si", 0.4338, 0.1089, 0.9437], ["O", 0.845, 0.6994, 0.9638], ["O", 0.5856, 0.3339, 0.8745], ["O", 0.768, 0.0658, 0.6095], ["O", 0.1192, 0.5157, 0.8401], ["O", 0.2739, 0.5962, 0.9622], ["O", 0.1206, 0.5095, 0.7461], ["Ta", 0.8402, 0.4593, 0.6326], ["Si", 0.1769, 0.4393, 0.7675], ["O", 0.532, 0.8159, 0.783], ["O", 0.6711, 0.916, 0.8381], ["Ta", 0.5387, 0.757, 0.8564], ["Si", 0.7292, 0.9204, 0.6242], ["O", 0.0009, 0.2065, 0.6542], ["Si", 0.2538, 0.1651, 0.8172], ["O", 0.3358, 0.1447, 0.9625], ["O", 0.0633, 0.8711, 0.9318], ["O", 0.6432, 0.6525, 0.8561], ["O", 0.5179, 0.3251, 0.683], ["O", 0.1835, 0.7494, 0.9066], ["Si", 0.9887, 0.2722, 0.9031], ["O", 0.8338, 0.2465, 0.9101], ["O", 0.1781, 0.2522, 0.8278], ["O", 0.7926, 0.3556, 0.7936], ["O", 0.9903, 0.7572, 0.6568], ["O", 0.3225, 0.2208, 0.7188], ["Ta", 0.3136, 0.9913, 0.6258], ["Ta", 0.072, 0.5099, 0.708], ["Si", 0.0377, 0.9185, 0.8471], ["O", 0.7195, 0.9615, 0.9375], ["O", 0.4948, 0.4552, 0.965], ["O", 0.3955, 0.5862, 0.6551], ["O", 0.3204, 0.1548, 0.612], ["O", 0.0793, 0.4132, 0.9226], ["O", 0.8207, 0.5666, 0.7662], ["O", 0.331, 0.9859, 0.922], ["O", 0.1424, 0.9556, 0.7543], ["O", 0.704, 0.5023, 0.717], ["O", 0.3247, 0.6641, 0.609], ["O", 0.1721, 0.7726, 0.844], ["Si", 0.491, 0.5235, 0.9367], ["O", 0.8115, 0.9974, 0.7913], ["O", 0.5071, 0.573, 0.6083], ["Si", 0.4469, 0.6565, 0.6255], ["O", 0.0848, 0.3839, 0.7949], ["O", 0.1552, 0.8582, 0.6078], ["O", 0.7672, 0.8338, 0.6015], ["O", 0.0289, 0.0267, 0.6083], ["O", 0.9711, 0.5985, 0.7199], ["Si", 0.8399, 0.5179, 0.796], ["O", 0.3401, 0.5492, 0.7752], ["Ta", 0.8695, 0.2551, 0.6759], ["O", 0.7817, 0.4543, 0.9156], ["Ta", 0.2027, 0.1565, 0.749], ["O", 0.5106, 0.0442, 0.9618], ["O", 0.336, 0.4703, 0.9246], ["O", 0.4218, 0.0554, 0.8682], ["Ta", 0.9369, 0.8439, 0.6281], ["O", 0.1675, 0.3039, 0.7529], ["O", 0.7662, 0.7719, 0.8111], ["Si", 0.6699, 0.814, 0.922], ["O", 0.7073, 0.3206, 0.9655], ["O", 0.6417, 0.0883, 0.79], ["O", 0.1857, 0.3197, 0.6093], ["O", 0.8614, 0.2135, 0.8263], ["O", 0.5352, 0.7477, 0.6979], ["O", 0.9378, 0.9763, 0.9613], ["Si", 0.211, 0.4547, 0.9444], ["O", 0.1586, 0.3206, 0.964], ["Si", 0.7623, 0.6675, 0.835], ["Ta", 0.2707, 0.8722, 0.8754], ["O", 0.0249, 0.0526, 0.7287], ["O", 0.7401, 0.2998, 0.6951], ["O", 0.6863, 0.9795, 0.7442], ["O", 0.2082, 0.8099, 0.9641], ["O", 0.99, 0.4714, 0.6709], ["O", 0.4601, 0.9924, 0.6091], ["O", 0.9852, 0.5017, 0.963], ["O", 0.7412, 0.5296, 0.8193], ["O", 0.8779, 0.767, 0.7324], ["O", 0.269, 0.7097, 0.8011], ["Si", 0.1931, 0.8433, 0.9331], ["O", 0.57, 0.491, 0.9127], ["O", 0.1494, 0.9985, 0.8222], ["O", 0.8264, 0.9019, 0.648], ["O", 0.815, 0.8117, 0.9183], ["O", 0.3978, 0.2258, 0.8342], ["O", 0.9207, 0.7521, 0.8474], ["Si", 0.506, 0.2055, 0.8532], ["O", 0.5675, 0.821, 0.6317], ["O", 0.864, 0.6699, 0.6096], ["O", 0.9857, 0.1388, 0.9187], ["O", 0.2776, 0.9129, 0.6618], ["O", 0.7585, 0.5029, 0.6633], ["O", 0.1078, 0.8954, 0.7029], ["Si", 0.6832, 0.4078, 0.6899], ["Si", 0.1251, 0.8867, 0.6715], ["Si", 0.3985, 0.6063, 0.6876], ["O", 0.2599, 0.6119, 0.6966], ["Ta", 0.8471, 0.3693, 0.9406], ["Si", 0.3975, 0.681, 0.7958], ["O", 0.995, 0.5121, 0.6097]]}, "definitions": "The barrier for holes is the channel's valence edge less the insulator's, and that for electrons is the insulator's conduction edge less the channel's. By our own rule, the glass's valence edge passes over one filled level for every 20 anions, which in oxides usually puts it 0.2 to 0.7 eV under the highest, and with nitrogen can put it further. Its conduction edge passes over up to as many empty levels that are spread over fewer than ten atoms.", "run_times": ["r²SCAN and HSE06 on the channel's crystal (4 atoms): 11 s on 16 vCPUs (Intel Xeon).", "melt, quench and vibrations of the glass with PET-MAD, 6 runs (107 atoms): 2,480 to 3,565 s each on 4 vCPUs (AMD EPYC).", "r²SCAN relaxation of the glass in the DFT code, 6 runs (107 atoms): 156 to 542 s each on 16 vCPUs (Intel Xeon).", "levels of the glass in the DFT code, once with HSE06 and twice with dielectric-dependent PBE0, 6 runs (107 atoms): 221 to 719 s each on 16 vCPUs (AMD EPYC, Intel Xeon).", "melt and quench of the insulator on the channel with PET-MAD, 10 runs (303 atoms): 1,310 to 4,990 s each on 16 vCPUs (AMD EPYC).", "r²SCAN relaxation of the stack in the DFT code, 10 runs (393 atoms): 398 to 1,501 s each on 16 vCPUs (AMD EPYC, Intel Xeon)."]}